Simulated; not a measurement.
{"formula": "HfZr2Co2", "space_group": "P4/mbm", "property": "electric field gradients and quadrupole couplings", "method": {"name": "r²SCAN", "program": "dft", "known_error": "In our tests on 74 crystals, none a known magnet or with a U, 83 quadrupole couplings lay typically 10% from the measured ones, but small ones can be far off, and in four salts with nearly degenerate d orbitals Fe's Mössbauer splittings were mostly 1.6 to 3 times too large."}, "notes": ["The gradients are for atoms at rest. Vzz is the tensor's principal value of largest size. A coupling is the size of eQVzz/h, for the isotope's tabulated quadrupole moment Q (Stone, IAEA, INDC(NDS)-0833, 2021).", "Spin–orbit coupling is left out, which can move the gradients at and beside Hf. In our tests it moved some heavy elements' by next to nothing, and Bi's in Bi₂Se₃ by over half.", "The gradients are those of the magnetic state, whose order, uneven filling of the orbitals or slight distortion can give a site a gradient or an asymmetry that the structure's symmetry forbids. Where it makes a site's atoms differ, the largest is given. An NQR line leaves out the hyperfine field of that order, which would split it.", "The remaining notes are on the crystal's structure and ground state.", "r²SCAN puts the magnetic metals Cr, Fe and Co too low in energy beside many of their compounds, so one that has been made can seem unstable, most of all where that element is among its competing phases.", "r²SCAN can give a metal moments that are too large, or that the real one lacks, and can choose the wrong order."], "caution": "Some of these results are doubtful; see the notes after them.", "values": {"sites": {"Hf": {"Vzz_1e21_V_per_m2": 22.1, "asymmetry": 0.0, "isotope": "177Hf", "quadrupole_coupling_size_MHz": 1804, "highest_NQR_line_MHz": 387}, "Zr": {"Vzz_1e21_V_per_m2": -4.64, "asymmetry": 0.89, "isotope": "91Zr", "quadrupole_coupling_size_MHz": 19.7, "highest_NQR_line_MHz": 5.32}, "Co": {"Vzz_1e21_V_per_m2": 6.8, "asymmetry": 0.02, "Vzz_axis": "along c", "isotope": "59Co", "quadrupole_coupling_size_MHz": 69.0, "highest_NQR_line_MHz": 14.8}}}, "structure": {"cell": {"a": 7.295, "c": 3.291}, "sites": [["Hf", "2a", 0, 0, 0], ["Zr", "4h", 0.1635, 0.6635, 0.5], ["Co", "4g", 0.3686, 0.8686, 0]], "relaxed_in": "r²SCAN", "starting_structure": "a calculated one from the Alexandria database"}, "ground_state": {"method": "r²SCAN", "program": "dft", "energy_above_hull_meV_per_atom": 161, "magnetic_order": "antiferromagnetic"}, "notes_on_the_results": {"notes": ["By Löwdin's projections, Co's d orbitals hold 7.84 electrons, and dxy + dx²−y² − (dxz + dyz)/2 − dz² is +0.08, with z along the axis of Vzz. These counts move charge from anions to cations, so they compare only between sites with like neighbours, and to about 0.03 electron. A positive imbalance makes Vzz more positive, but uneven p orbitals, which aren't counted, often outweigh it.", "At Hf and Zr, a coarser mesh of k-points may change the gradient by up to a quarter, or by 0.04 × 10²¹ V/m² where it is small.", "Where the asymmetry is near 1, Vzz's sign and axis say little."]}, "run_times": {"this_property": ["r²SCAN single point with electric field gradients, 2 runs (10 atoms, spin-polarised): 79 s (1,078 k-points) and 2.9 min (2,176 k-points) on 16 vCPUs (Intel Xeon).", "r²SCAN single point (10 atoms, 500 k-points, spin-polarised): 68 s on 16 vCPUs (Intel Xeon).", "Together these used 86 vCPU-minutes."]}}